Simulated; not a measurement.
{"formula": "CrFe2Ni6", "space_group": "Fmmm", "property": "magnetic moments under pressure", "method": {"name": "r²SCAN, from cells of slightly less and more volume with the shape and atoms relaxed, at 0 K", "program": "dft", "known_error": "In our tests of r²SCAN on three strongly magnetic metals, the net moment's fall with pressure was within 12% of the measured one in two of them, but three times too small in YFe₂, and in 29 crystals whose d ln m/d ln V was 1 or more, another meta-GGA found no magnetic order in half, and typically differed by a factor of two in the rest."}, "notes": ["The remaining notes are on the crystal's structure and ground state.", "r²SCAN puts the magnetic metals Cr, Fe and Co too low in energy beside many of their compounds, so one that has been made can seem unstable, most of all where that element is among its competing phases.", "r²SCAN can give a metal moments that are too large, or that the real one lacks, and can choose the wrong order."], "values": {"log_moment_slope_with_log_volume": 1.05, "hydrostatic_bulk_modulus_GPa": 188}, "structure": {"cell": {"a": 3.524, "b": 10.688, "c": 10.544}, "sites": [["Cr", "4a", 0, 0, 0], ["Fe", "8h", 0, 0.3345, 0], ["Ni", "8i", 0, 0, 0.331], ["Ni", "16m", 0, 0.1683, 0.1667]], "relaxed_in": "r²SCAN", "starting_structure": "a calculated one from the Alexandria database"}, "ground_state": {"method": "r²SCAN", "program": "dft", "energy_above_hull_meV_per_atom": 96, "magnetic_order": "ferrimagnetic"}, "notes_on_the_results": {"notes": ["With 2% less and more volume (steps of 0.02 in ln V), and the shape and atoms relaxed, in the same magnetic order, the pressure changes by +3.95 and −3.59 GPa, which is a bulk modulus of 188 GPa. Each 1% of volume changes a by 0.37%, b by 0.38% and c by 0.25%.", "The integral of the spin density's size, which is 1.45 μB per atom, changes by −2.13% when squeezed and by +2.08% when stretched, so d ln m/d ln V is 1.05. The net moment changes by −0.056 and +0.055 μB per formula unit."]}, "run_times": {"this_property": ["r²SCAN relaxation in a fixed cell, 6 runs (9 atoms, 900 k-points, spin-polarised): from 11 s (1 step) to 41 s (2 steps) on 16 vCPUs, summing to 2.4 min."]}}